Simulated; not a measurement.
{"formula": "Sc3Zn8", "space_group": "Immm", "property": "orbital make-up of the electronic states", "method": {"name": "r²SCAN, with Löwdin's projections of the states", "program": "our DFT code", "known_error": "In our tests on 61 crystals, our DFT code and VASP agreed within 0.05 eV on a centre and 1 point on a share nine times in ten, but another choice of orbitals often changes a share by 10 to 60% of itself, and typically moves a centre by 0.1 eV, or by 0.3 for an early metal's d and 0.7 for a metal's p."}, "notes": ["Our DFT code projects the states on free atoms' orbitals, made orthogonal by Löwdin's method, and our own script averages over energy, so counts and shares are approximate.", "A shell's centre is the mean energy of the middle 80% of its filled states, over all its element's atoms, and its marks are the means around their 10% and 90% points. Its count includes its share of the bonds, so a formally empty shell has one too.", "In our tests against measurement (in arXiv:1505.05245 and arXiv:2007.11150), r²SCAN put the d states of Zn and Cd 1.6 to 3.2 eV too high.", "Energies are from the Fermi level, and states are counted down to −17 eV. A shell may have gaps between its marks, so its centre is a mean and needn't be a level. Weight in a distant band can pull a mark far out, and the centre too.", "Densities of states are of both spins, and are converged to about 5%, except beside narrow peaks and in dips. Those at the Fermi level are averaged over about 0.1 eV, so beside a steep edge they take in its tail.", "The rest of the states lies in shells that aren't named, such as most elements' outer s, or in no orbital, as between the atoms. Most metals' empty p shells aren't projected on, so their neighbours' counts and shares take in part of that weight.", "The d shell of Sc is wide enough to take in part of the neighbours' states, so its weight in the filled states and at the Fermi level can be too high."], "structure": {"cell": {"a": 3.2, "b": 4.284, "c": 26.579}, "sites": [["Sc", "2a", 0, 0, 0], ["Sc", "4j", 0.5, 0, 0.3584], ["Zn", "4i", 0, 0, 0.2625], ["Zn", "4i", 0, 0, 0.453], ["Zn", "4j", 0.5, 0, 0.0929], ["Zn", "4j", 0.5, 0, 0.1852]], "relaxed_in": "r²SCAN", "starting_structure": "a calculated one from the Alexandria database"}, "values": {"filled_shells": {"Sc 3d": {"electrons_per_atom": 2.2, "centre_eV": -1.68, "lower_mark_eV": -5.4, "upper_mark_eV": -0.2}, "Zn 3d": {"electrons_per_atom": 10.0, "centre_eV": -7.47, "lower_mark_eV": -8.1, "upper_mark_eV": -6.9}}, "states_at_the_fermi_level_per_eV_per_atom": 0.48, "mean_states_per_eV_per_atom_in_ranges_from_the_fermi_level": {"−1.5 to 0 eV": 0.5, "−0.3 to 0 eV": 0.43, "0 to 0.3 eV": 0.59, "0 to 1.5 eV": 0.45}, "shares_at_the_fermi_level_percent": {"Sc 3d": 64, "Zn 3d": 2, "the rest": 34}, "states_at_the_fermi_level_per_eV_per_atom_of_its_element": {"Sc 3d": 1.13, "Zn 3d": 0.013}}, "ground_state": {"method": "r²SCAN", "program": "our DFT code", "energy_above_hull_meV_per_atom": 20, "magnetic_order": "none"}, "notes_on_the_results": {"notes": ["Within 1.5 eV of the Fermi level the density of states, per eV and atom and averaged over about 0.1 eV, is highest (0.64) at −0.90 eV. It stays above half of that from −1.83 to +1.18 eV, which reaches beyond those 1.5 eV. Within 1.5 eV of the Fermi level it is lowest (0.28) at +1.30 eV."]}, "run_times": {"this_property": ["Our DFT code, r²SCAN single point with density of states (11 atoms, 11×11×11 k-mesh, 21×21×21 k-mesh for the density of states): 1.7 min on 16 vCPUs (AMD EPYC)."]}}